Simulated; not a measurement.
{"formula": "KCoMnS3", "space_group": "P2_1/m", "property": "electric field gradients and quadrupole couplings", "method": {"name": "r²SCAN", "program": "dft", "known_error": "In our tests on 74 crystals, none a known magnet or with a U, 83 quadrupole couplings lay typically 10% from the measured ones, but small ones can be far off, and in four salts with nearly degenerate d orbitals Fe's Mössbauer splittings were mostly 1.6 to 3 times too large."}, "notes": ["The gradients are for atoms at rest. Vzz is the tensor's principal value of largest size. A coupling is the size of eQVzz/h, for the isotope's tabulated quadrupole moment Q (Stone, IAEA, INDC(NDS)-0833, 2021). A site's number counts its element's sites in the structure's order.", "The gradients are those of the magnetic state, whose order, uneven filling of the orbitals or slight distortion can give a site a gradient or an asymmetry that the structure's symmetry forbids. Where it makes a site's atoms differ, the largest is given. An NQR line leaves out the hyperfine field of that order, which would split it.", "The remaining notes are on the crystal's structure and ground state.", "r²SCAN's large moments can open a gap in a chalcogenide or pnictide of Fe, Co or Ni that is really a metal, as FeSe is, though a real gap may also be over twice as wide.", "r²SCAN can choose the wrong magnetic order, or give one to a crystal that really has none."], "caution": "Some of these results are doubtful; see the notes after them.", "values": {"sites": {"K": {"Vzz_1e21_V_per_m2": -1.62, "asymmetry": 0.79, "isotope": "39K", "quadrupole_coupling_size_MHz": 2.36, "highest_NQR_line_MHz": 1.3}, "Co": {"Vzz_1e21_V_per_m2": 4.5, "asymmetry": 0.69, "Vzz_axis": "towards a neighbouring S", "isotope": "59Co", "quadrupole_coupling_size_MHz": 45.7, "highest_NQR_line_MHz": 9.3}, "Mn": {"Vzz_1e21_V_per_m2": 0.84, "asymmetry": 0.43, "isotope": "55Mn", "quadrupole_coupling_size_MHz": 6.71, "highest_NQR_line_MHz": 1.94}, "S1": {"Vzz_1e21_V_per_m2": -3.18, "asymmetry": 0.06, "isotope": "33S", "quadrupole_coupling_size_MHz": 5.34, "highest_NQR_line_MHz": 2.67}, "S2": {"Vzz_1e21_V_per_m2": -2.9, "asymmetry": 0.84, "isotope": "33S", "quadrupole_coupling_size_MHz": 4.86, "highest_NQR_line_MHz": 2.7}, "S3": {"Vzz_1e21_V_per_m2": -1.96, "asymmetry": 0.71, "isotope": "33S", "quadrupole_coupling_size_MHz": 3.29, "highest_NQR_line_MHz": 1.78}}}, "structure": {"cell": {"a": 8.407, "b": 3.556, "c": 9.391, "beta": 106.64}, "sites": [["K", "2e", 0.1931, 0.25, 0.221], ["Co", "2e", 0.0887, 0.25, 0.6037], ["Mn", "2e", 0.6435, 0.25, 0.1193], ["S", "2e", 0.1575, 0.25, 0.8548], ["S", "2e", 0.5288, 0.25, 0.8436], ["S", "2e", 0.8142, 0.25, 0.4943]], "relaxed_in": "r²SCAN", "starting_structure": "a calculated one from the Alexandria database"}, "ground_state": {"method": "r²SCAN", "program": "dft", "energy_above_hull_meV_per_atom": 48, "magnetic_order": "antiferromagnetic"}, "notes_on_the_results": {"notes": ["By Löwdin's projections, Co's d orbitals hold 7.58 electrons, and dxy + dx²−y² − (dxz + dyz)/2 − dz² is +0.14, with z along the axis of Vzz. These counts move charge from anions to cations, so they compare only between sites with like neighbours, and to about 0.03 electron. A positive imbalance makes Vzz more positive, but uneven p orbitals, which aren't counted, often outweigh it.", "Where the asymmetry is near 1, Vzz's sign and axis say little.", "The remaining notes are on the crystal's structure and ground state.", "The crystal's relaxation moved far from the starting structure."]}, "run_times": {"this_property": ["r²SCAN single point with electric field gradients (24 atoms, 84 k-points, spin-polarised): 59 s on 16 vCPUs (Intel Xeon).", "r²SCAN single point (24 atoms, 84 k-points, spin-polarised): 61 s on 16 vCPUs (Intel Xeon).", "Together these used 32 vCPU-minutes."]}}